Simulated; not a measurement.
{"formula": "BaF2", "space_group": "Fm-3m", "property": "the elastic constants, and the bulk, shear and Young's moduli", "method": {"name": "small strains, starting from the crystal as relaxed in vdW-DF-cx", "program": "VASP 6.6.1", "run_in": "vdW-DF-cx", "as_run": ["VASP strained the relaxed crystal, in vdW-DF-cx."], "in_general": "The cell is strained slightly along each independent direction, its atoms are relaxed, and the elastic constants are read from the stresses, in the ground state's own method and magnetic order. The moduli are Hill's means for a dense polycrystal at 0 K. They say how a perfect crystal gives at first, and nothing of when it yields or breaks. Our DFT code, VASP or ABINIT gives the forces and stresses, and our own scripts fit the constants to them. Outside our DFT code they also relax the atoms, and they correct VASP's stress for its cutoff."}, "notes": ["VASP strained the relaxed crystal, in vdW-DF-cx."], "structure": {"cell": {"a": 6.171}, "sites": [["Ba", "4a", 0, 0, 0], ["F", "8c", 0.25, 0.25, 0.25]], "relaxed_in": "vdW-DF-cx", "starting_structure": "a measured one from the Crystallography Open Database"}, "values": {"bulk_modulus_in_GPa": 59, "shear_modulus_in_GPa": 25, "Young's_modulus_in_GPa": 65}, "notes_on_the_results": {"notes": ["Elastic constants in GPa (atoms relaxed under strains of about 1%): C₁₁ = 91.6, C₁₂ = 42.2, C₄₄ = 24.6.", "A polycrystal, by Hill's mean: bulk modulus 58.7 GPa, shear modulus 24.6 GPa, Young's modulus 64.8 GPa, Poisson's ratio 0.32."]}, "run_times": {"this_calculation": ["The learned potential PET-OMat, finite-difference Hessian to precondition DFT's relaxation, 2 runs (3 atoms): 15 s each on 4 vCPUs (AMD EPYC).", "VASP, vdW-DF-cx relaxation in a fixed cell for the elastic constants, 2 runs (3 atoms, 7×7×7 k-mesh, 3 steps): 59 s each on 16 vCPUs.", "Together these used 33 vCPU-minutes."]}}